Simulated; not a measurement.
{"formula": "Ba2YGaTe5", "space_group": "Cmc2_1", "property": "surface energy and band edges", "of": {"face": "(1 0 0)", "termination": "Ba2YGaTe5, with Ba2YGaTe5 at 2.23 Å beneath it as cut"}, "method": {"name": "r²SCAN+rVV10 on a slab", "program": "dft", "known_error": "In our r²SCAN tests on ten faces, ionisation energies were 0.8 eV too low on average and up to 1.7 (MgO and ZnO), and seven faces' affinities 0.4 eV off on average and up to 1.2; the surface energy is untested."}, "notes": ["The cut breaks 8.4 Ba–Te (3.42 to 3.67 Å), 2.8 Y–Te (3.03 to 3.14 Å) and 1.4 Ga–Te (2.72 Å) bonds per nm², for the two new faces together.", "The slab is bare and stoichiometric. A learned potential (PET-OMat) chose its cut and starting positions, from which r²SCAN+rVV10 relaxed it, with its middle held. A reconstruction may have been missed.", "The remaining notes are on the crystal's structure and ground state.", "Without spin–orbit coupling, a narrow gap in r²SCAN+rVV10 of a compound of Sb, Te, Hg or Tl can be too wide as well as too narrow.", "With spin–orbit coupling a gap in r²SCAN+rVV10 is usually too narrow, so it needn't be nearer the real one than the gap without."], "structure": {"cell": {"a": 4.467, "b": 20.16, "c": 14.149}, "sites": [["Ba", "4a", 0, 0.1215, 0], ["Ba", "4a", 0, 0.1268, 0.3612], ["Y", "4a", 0, 0.204, 0.6625], ["Ga", "4a", 0, 0.4405, 0.2609], ["Te", "4a", 0, 0.0439, 0.653], ["Te", "4a", 0, 0.2969, 0.0175], ["Te", "4a", 0, 0.3126, 0.3168], ["Te", "4a", 0, 0.3518, 0.6795], ["Te", "4a", 0, 0.4984, 0.9207]], "relaxed_in": "r²SCAN+rVV10", "starting_structure": "a measured one from the Crystallography Open Database", "slab": {"atoms": 144, "thickness_A": 17.9, "surface_cell": {"a": 14.15, "b": 20.16, "gamma": 90.0}}}, "values": {"surface_energy_J_per_m2": 0.71, "ionisation_energy_eV": 4.76, "electron_affinity_eV": 4.06, "gap_at_face_eV": 0.7, "tensile_surface_stress_averaged_over_directions_N_per_m": 0.1, "outer_atoms_move_out_from_slab_middle_A": {"Ba": -0.13, "Y": -0.47, "Ga": -0.58, "Te": {"least": -0.12, "greatest": 0.46}}}, "ground_state": {"method": "r²SCAN+rVV10", "program": "dft", "energy_above_hull_meV_per_atom": 0, "magnetic_order": "none"}, "notes_on_the_results": {"notes": ["HSE06 wasn't run on this slab, and so gives no band edges, but it gives the crystal a gap of 1.08 eV.", "The values leave out spin–orbit coupling, which takes the crystal's gap from 0.70 to 0.47 eV, and can move both band edges.", "Another cut of this face gives 0.67 J/m²."]}, "run_times": {"this_property": ["The learned potential PET-OMat, first guess at the structure, which DFT may not use (18 atoms): 10 s on 4 vCPUs (AMD EPYC).", "The learned potential PET-OMat, screening and relaxations of candidate slabs, 4 runs (at most 128 atoms): from 56 s (1 face) to 6.5 min (15 faces) on 16 vCPUs, summing to 10 min.", "r²SCAN+rVV10 relaxation in a fixed cell, 2 runs (36 atoms, 10 k-points, cell with vacuum): 8.0 min (5 steps) and 10 min (6 steps) on 4 vCPUs.", "r²SCAN+rVV10 relaxation in a fixed cell (54 atoms, 10 k-points, cell with vacuum, 6 steps): 2.2 min on 16 vCPUs (AMD EPYC).", "r²SCAN+rVV10 single point, 6 runs: from 76 s (18 atoms, 63 k-points) to 10 min (18 atoms, 390 k-points) on 4 vCPUs (Intel Xeon), summing to 24 min.", "r²SCAN+rVV10 single point, 2 runs (cell with vacuum): 1.8 min (54 atoms, 14 k-points) and 3.1 min (36 atoms, 78 k-points) on 16 vCPUs.", "r²SCAN+rVV10 single point with band energies (54 atoms, 14 k-points, bands at 21 k-points, cell with vacuum): 3.1 min on 16 vCPUs (AMD EPYC).", "r²SCAN+rVV10 single point with band energies (18 atoms, 40 k-points, bands at 1 k-point): 47 s on 4 vCPUs (Intel Xeon 6975P-C).", "HSE06 single point with band energies (18 atoms, 24 k-points, bands at 1 k-point): 47 s on 32 vCPUs (AMD EPYC).", "r²SCAN+rVV10 single point with band energies (18 atoms, 24 k-points, bands at 1 k-point): 28 s on 4 vCPUs (AMD EPYC).", "r²SCAN+rVV10 single point with band energies, 3 runs (cell with vacuum): from 3.1 min (54 atoms, 14 k-points, bands at 21 k-points) to 13 min (144 atoms, 4 k-points, bands at 9 k-points) on 16 vCPUs (AMD EPYC), summing to 29 min.", "r²SCAN+rVV10 single point with band energies (108 atoms, 28 k-points, bands at 17 k-points, cell with vacuum): 15 min on 32 vCPUs (AMD EPYC).", "r²SCAN+rVV10 single point, 21 runs: from 23 s (36 atoms, 8 k-points, cell with vacuum) to 10 min (72 atoms, 42 k-points, cell with vacuum) on 16 vCPUs, summing to 58 min.", "r²SCAN+rVV10 single point, 2 runs (108 atoms, 28 k-points, cell with vacuum): 4.9 to 8.6 min each on 32 vCPUs (AMD EPYC).", "HSE06 single point, 3 runs (cell with vacuum): from 2.4 min (36 atoms, 8 k-points) to 26 min (72 atoms, 6 k-points) on 16 vCPUs (AMD EPYC), summing to 32 min.", "r²SCAN+rVV10 relaxation in a fixed cell, 7 runs (cell with vacuum): from 1.7 min (54 atoms, 10 k-points, 5 steps) to 34 min (144 atoms, 4 k-points, 9 steps) on 16 vCPUs (AMD EPYC), summing to 75 min.", "r²SCAN+rVV10 relaxation in a fixed cell (108 atoms, 15 k-points, cell with vacuum, 7 steps): 8.8 min on 32 vCPUs (AMD EPYC).", "Together these used 80 vCPU-hours.", "These runs were for 8 cuts of its faces together."]}}